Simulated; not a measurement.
{"formula": "Ba4InSi", "space_group": "P-1", "property": "orbital make-up of the electronic states", "method": {"name": "r²SCAN, with Löwdin's projections of the states", "program": "our DFT code", "known_error": "In our tests on 61 crystals, our DFT code and VASP agreed within 0.05 eV on a centre and 1 point on a share nine times in ten, but another choice of orbitals often changes a share by 10 to 60% of itself, and typically moves a centre by 0.1 eV, or by 0.3 for an early metal's d and 0.7 for a metal's p."}, "notes": ["Our DFT code projects the states on free atoms' orbitals, made orthogonal by Löwdin's method, and our own script averages over energy, so counts and shares are approximate."], "caution": "The crystal's structure or ground state is in some doubt; see the notes after the results.", "structure": {"cell": {"a": 6.939, "b": 8.805, "c": 9.714, "alpha": 113.29, "beta": 103, "gamma": 96.59}, "sites": [["Ba", "2i", 0.031, 0.2734, 0.463], ["Ba", "2i", 0.0991, 0.2154, 0.8505], ["Ba", "2i", 0.3917, 0.6113, 0.2606], ["Ba", "2i", 0.4327, 0.0836, 0.2103], ["In", "2i", 0.2025, 0.6451, 0.8712], ["Si", "2i", 0.3184, 0.9951, 0.4932]], "relaxed_in": "r²SCAN", "starting_structure": "a calculated one from the Alexandria database"}, "values": {"filled_shells": null, "shares_at_the_fermi_level_percent": null}, "ground_state": {"method": "r²SCAN", "program": "our DFT code", "energy_above_hull_meV_per_atom": 34, "magnetic_order": "ferrimagnetic"}, "notes_on_the_results": {"notes": ["A run for this analysis departs from the ground state's: a moment differs by 0.16 μB. So one of the two isn't converged, or they are in different states. For that reason its figures, which follow, don't count as the crystal's values. Filled states per atom, of the shells that this analysis covers, with their centre, and in brackets their mean energies around the 10% and the 90% mark: Ba 5p, 6.0 electrons at −14.38 eV (−14.79 to −14.05); In 5s, 1.7 electrons at −4.75 eV (−4.92 to −4.16); In 5p, 3.6 electrons at −0.64 eV (−2.20 to −0.17); Si 3p, 4.0 electrons at −1.59 eV (−4.47 to −0.50). Energies are from the Fermi level, and states are counted down to −17 eV. A shell may have gaps between its marks, and a little weight in a distant band can pull either one far out.", "A run for this analysis departs from the ground state's: a moment differs by 0.16 μB. So one of the two isn't converged, or they are in different states. For that reason its figures, which follow, don't count as the crystal's values. States at the Fermi level, per eV and per atom of each element: Ba 5d 0.273, In 5s 0.009, In 5p 0.593 and Si 3p 0.133. So the states there are 52% Ba 5d, 28% In 5p, 6% Si 3p and 12% in other orbitals. The d shell of Ba is wide enough to take in part of its neighbours' states, so its share can be too high. All the states, of both spins, per eV and atom: 0.347 at the Fermi level. Below it they average 0.823 over 0.3 eV and 0.889 over 1.5 eV, and above it 0.526 and 1.006. Within 1.5 eV of the Fermi level, and averaged over about 0.1 eV, that density is highest (1.41) at the upper end of that range. It is lowest (0.070) at the lower end of that range.", "The remaining notes are on the crystal's structure and ground state.", "The crystal's relaxation began in space group C2/c with 12 atoms in the primitive cell, and didn't keep that symmetry.", "DFT often gives a metal weak moments that the real one lacks, so this one's may not be real."]}, "run_times": {"this_property": ["Our DFT code, r²SCAN single point with density of states, 8 runs (24 atoms, 320-point k-mesh for the density of states, spin-polarised): from 13 min (60 k-points) to 59 min (192 k-points) on 16 vCPUs, summing to 4.3 h.", "Of these, the runs added for the analysis of the shells (methods run: r²SCAN) used 36 vCPU-hours.", "Of these, the runs added for the analysis of the Fermi level (methods run: r²SCAN) used 33 vCPU-hours.", "A calculation may also rest on runs that weren't added for it."]}}